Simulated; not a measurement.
{"formula": "TiCo6Al5", "space_group": "Cmmm", "property": "magnetic ground state among collinear orders", "method": {"name": "r²SCAN", "program": "dft", "known_error": "On metals of V to Ni other than oxides and halides in our tests, it told rightly whether a magnet has a net moment or is an antiferromagnet in 82 of 96, made strong magnets' net moments 14% too large on average, and gave moments to 13 of 22 that have no magnetic order. Its competing phases and elements may have used any of our builds. Put on one zero, their energies agreed within 0.13 meV per atom in nine of ten, but about one magnetic run in fifty ended in another state."}, "notes": ["The moments are spins alone, and a site's is that within a sphere whose radius is about 0.4 of its atom's shortest bond.", "A label such as Co1 counts that element's sites, in the structure's order.", "r²SCAN puts the magnetic metals Cr, Fe and Co too low in energy beside many of their compounds, so one that has been made can seem unstable, most of all where that element is among its competing phases.", "Plain r²SCAN's moments in the antiferromagnetic metals that we tested were about right where the measured ones are large, but 1 to 2 μB too high where those are about 2 μB or less. Plain r²SCAN also gives moments, small or large, to many metals that have no magnetic order."], "caution": "Some of these results are doubtful; see the notes after them.", "structure": {"cell": {"a": 4.074, "b": 12.224, "c": 5.634}, "sites": [["Ti", "2a", 0, 0, 0], ["Co", "4l", 0, 0.5, 0.2516], ["Co", "8n", 0, 0.1666, 0.2518], ["Al", "2d", 0, 0, 0.5], ["Al", "4i", 0, 0.3321, 0], ["Al", "4j", 0, 0.3338, 0.5]], "relaxed_in": "r²SCAN", "starting_structure": "a calculated one from the Alexandria database"}, "values": {"magnetic_order": "antiferromagnetic", "kind_of_order_is_decided_in_this_method": true, "net_moment_μB_per_formula_unit": 0.0, "site_moments_μB": {"Co1": [0.75, -0.75], "Co2": [0.75, -0.75]}, "list_of_orders": [{"order": "the ground state's order (spins opposed in all of the Co2–Co2 pairs at 2.82 Å and 1/3 at 2.86 Å)", "energy_meV_per_magnetic_atom": -25}, {"order": "spins opposed in all of the Co1–Ti pairs at 2.47 Å, all of the Co2–Ti pairs at 2.48 Å, all of the Co2–Co2 pairs at 2.82 Å and none at 2.86 Å (0.2 μB on Ti)", "energy_meV_per_magnetic_atom": -9.7}, {"order": "parallel spins (0.2 μB on Ti and 0.5 μB on Co)", "energy_meV_per_magnetic_atom": 0}]}, "ground_state": {"method": "r²SCAN", "program": "dft", "energy_above_hull_meV_per_atom": 16}, "notes_on_the_results": {"notes": ["By their coarse meshes of k-points, the list's energies can be several meV off.", "Spins are opposed in all of the Co2–Co2 pairs at 2.80 Å and in all of the Co1–Co1 pairs at 2.80 Å. The spins form alternating (001) layers, 2.8 Å apart.", "This is the lowest state found from 35 collinear starts. The list's distances and energies, per Co, are from rougher runs with fewer k-points, on the structure relaxed from parallel spins. With the two compared states relaxed and with the full k-points, this state lies 28 meV per Co below parallel spins. The list leaves out further states, from +1.5 up."]}}